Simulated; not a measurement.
{"formula": "PbTe", "space_group": "Fm-3m", "property": "the optical frequencies, with the atoms that move in each", "method": {"name": "lattice dynamics at Γ, starting from the crystal as relaxed in vdW-DF3-opt2", "program": "VASP 6.6.1", "run_in": "vdW-DF3-opt2", "as_run": ["VASP calculated the vibrations at Γ from displacements in vdW-DF3-opt2, for the relaxed crystal."], "in_general": "The harmonic frequencies at the zone centre of the primitive cell are calculated in the ground state's own method and magnetic order, for a metal or an insulator. They leave out the longitudinal shift, anharmonicity and the rest of the zone, so they can't show that a crystal is stable. Against 15 or more crystals' measurements, r²SCAN's and HSE06's highest frequency was typically 2 or 3% off, more if soft. Our DFT code gives the force constants, or VASP the forces on displaced atoms, from which our own scripts take them. The scripts impose the crystal's symmetry and the acoustic sum rule, and find the modes."}, "notes": ["VASP calculated the vibrations at Γ from displacements in vdW-DF3-opt2, for the relaxed crystal."], "structure": {"cell": {"a": 6.504}, "sites": [["Pb", "4a", 0, 0, 0], ["Te", "4b", 0.5, 0.5, 0.5]], "relaxed_in": "vdW-DF3-opt2", "starting_structure": "a measured one from the Crystallography Open Database"}, "values": {"lowest_optical_vibration_at_Γ_in_cm⁻¹": 40, "highest_vibration_at_Γ_without_the_longitudinal_shift_in_cm⁻¹": 40}, "notes_on_the_results": {"notes": ["Optical vibrations at Γ in cm⁻¹: 40 (×3). Its kinetic energy is 62% Te and 38% Pb. In a polar crystal these are the transverse frequencies.", "Each element's frequency in cm⁻¹, if one of its atoms moved in every primitive cell, all in step, with the other atoms held, as a root mean square over sites and directions: Pb 25 and Te 32. The root mean square of all the frequencies at Γ, with the three acoustic ones as zero, is 29 cm⁻¹."]}, "run_times": {"this_calculation": ["VASP, vdW-DF3-opt2 forces in one displaced cell for Γ phonons, 4 runs (2 atoms): from 25 s (8×8×8 k-mesh) to 54 s (13×13×13 k-mesh) on 16 vCPUs (AMD EPYC), summing to 2.4 min."]}}